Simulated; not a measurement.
{"formula": "Na2Mg(SO3)2·2H2O", "space_group": "P-1", "property": "effective masses", "method": {"name": "r²SCAN+rVV10 without spin–orbit coupling or phonons, as the bare bands' conductivity masses, averaged over each edge's carriers at 300 K", "program": "The DFT code and BoltzTraP2 26.3.1", "known_error": "We have no test on bands as narrow as its holes', whose masses depend strongly on the functional, and whose real carriers often hop as small polarons, while in our tests the electrons' masses of 12 semiconductors were 8% off HSE06's."}, "notes": ["A carrier's mass is the harmonic mean over directions.", "The distance to the next band is the least at one k-point, among the states within 0.1 eV of the edge.", "A density-of-states mass gives the effective density of states at 300 K, and can lie under the conductivity mass where a band isn't parabolic.", "Values are capped at 50 mₑ. A heavier mass is only rough, and the interpolation's noise can make it far too light.", "Coordinates of k are in the reciprocal axes of the conventional cell.", "The remaining notes are on the crystal's structure and ground state.", "The gap in r²SCAN+rVV10 is typically 20 to 30% too narrow, by our tests."], "caution": "Some of these results are doubtful; see the notes after them.", "values": {"electron_mass_mₑ": 1.2, "electron_masses_by_direction_mₑ": {"at 6° from [1−11]": 0.84, "at 7° from [1−1−1]": 1.0, "at 32° from the normal to the bc plane": 3.1}, "electron_mass_within_layers_mₑ": 1.2, "electron_density_of_states_mass_mₑ": 1.3, "effective_density_of_conduction_states_at_300_K_per_cm3": 3.6e+19, "conduction_bottom_at": "zone-boundary point k = (0, 0.5, 0)", "distance_to_the_next_conduction_band_eV": 0.49, "hole_mass_mₑ": 27, "hole_masses_by_direction_mₑ": {"at 14° from [111]": 16, "at 18° from [1−1−1]": 26, "at 21° from b": "over 50"}, "hole_mass_within_layers_mₑ": 34, "hole_density_of_states_mass_mₑ": 23, "effective_density_of_valence_states_at_300_K_per_cm3": 2.8e+21, "valence_top_at": "near k = (−0.04, 0.24, 0.37)", "distance_to_the_next_valence_band_eV": 0.13}, "structure": {"cell": {"a": 5.164, "b": 5.786, "c": 7.448, "alpha": 103.07, "beta": 109.42, "gamma": 106.35}, "sites": [["Na", "2i", 0.1571, 0.4933, 0.8228], ["Mg", "1a", 0, 0, 0], ["H", "2i", 0.2295, 0.2624, 0.3961], ["H", "2i", 0.3562, 0.4585, 0.2999], ["S", "2i", 0.424, 0.0962, 0.7572], ["O", "2i", 0.1792, 0.307, 0.2719], ["O", "2i", 0.2333, 0.7986, 0.14], ["O", "2i", 0.3434, 0.185, 0.9359], ["O", "2i", 0.3553, 0.2723, 0.6376]], "relaxed_in": "r²SCAN+rVV10", "starting_structure": "a calculated one from the Materials Project"}, "ground_state": {"method": "r²SCAN+rVV10", "program": "dft", "energy_above_hull_meV_per_atom": 55, "magnetic_order": "none"}, "notes_on_the_results": {"notes": ["Holes, whose edge lies at a point near k = (−0.04, 0.24, 0.37): 15.9 mₑ at 14° from [111], 26.4 at 18° from [1−1−1] and 87 at 21° from b, with a harmonic mean of 26.8. Within the layers the mass runs from 23.6 mₑ at 13° from a to 63 at 3° from b, with a harmonic mean of 34.4, or 32.1 with the heavier counted as 50. Their density-of-states mass, with all bands and valleys, is 23.2 mₑ. At the edge's own wavevector, the next band lies 0.64 eV lower. Among the states within 0.1 eV of the edge, that vertical distance falls to about 0.13 eV.", "HSE06 puts the valence top at zone-boundary point k = (0, 0, 0.5), so the holes' masses may differ from these."]}, "run_times": {"this_property": ["r²SCAN+rVV10 single point with band energies, 5 runs (17 atoms, 60 k-points): from 9 s (bands at 263 k-points) to 11 s (bands at 320 k-points) on 16 vCPUs (AMD EPYC), summing to 52 s.", "r²SCAN+rVV10 single point with band energies (17 atoms, 60 k-points, bands at 1 k-point): 10 s on 4 vCPUs (AMD EPYC).", "BoltzTraP2, band interpolation and Boltzmann transport (17 atoms, 3 bands, 666 irreducible k-points): 13 s on 4 vCPUs (AMD EPYC).", "Together these used 15 vCPU-minutes."]}}